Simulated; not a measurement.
{"formula": "MgFe2O4", "space_group": "Imma", "property": "relaxed structure and ground state", "method": {"name": "r²SCAN+D3", "program": "dft", "in_general": "The crystal is relaxed with density functional theory in a plane-wave PAW code, using r²SCAN+D3, with spin. That is r²SCAN, a meta-GGA functional, with the D3(BJ) correction for dispersion forces. DFT starts from a learned potential's guess (PET-MAD or PET-OMat) where that lies near the starting structure, and from the starting structure too where the guess goes far. A few collinear magnetic orders are tried wherever a moment survives, and the relaxation keeps the starting symmetry unless such an order lowers it. All this is at 0 K, for perfectly ordered crystals, without zero-point energy, spin–orbit coupling or a Hubbard U. D3 adds an attraction between pairs of atoms, whose strength goes by their elements and their numbers of neighbours. It is used with Becke–Johnson damping and without its three-body term. D4 has one, but its pair terms differ too, since they depend on charges and have other fitted numbers. In the binding between layers, chains or molecules, that difference outweighed the triples in about half of 38 crystals that we compared. For some elements the pairs' strength can change abruptly with the number of neighbours, which put steps of up to 75 meV per atom in the energies of their measured crystals as we scaled the cells. Such steps turned up with Cr, Mn, Fe, Co, Ni, Ge, Mo, Tc, Ru, Pd, In, Sn, W, Re, Tl and Pb, though seldom with some of them.", "caveats": ["The real crystal is a cubic spinel that is mostly inverse, with Mg and Fe mixed on the octahedral sites. This is an ordered model of the wholly inverse one, in Imma, whose a and b axes lie at 45° to the cube's."]}, "notes": ["The dispersion term of r²SCAN+D3 can change abruptly with an atom's number of neighbours. As we scaled measured crystals' cells, this put steps of up to 43 meV per atom in the energies of some with Fe. We didn't check this crystal or its elements' references for such a step. One could make its cell and energy wrong."], "caution": "Some of these results are doubtful; see the notes after them.", "structure": {"cell": {"a": 5.874, "b": 5.908, "c": 8.304}, "sites": [["Mg", "4a", 0, 0, 0], ["Fe", "4c", 0.25, 0.25, 0.25], ["Fe", "4e", 0, 0.25, 0.6205], ["O", "8h", 0, 0.0124, 0.2492], ["O", "8i", 0.2414, 0.25, 0.0125]], "relaxed_in": "r²SCAN+D3", "starting_structure": "a guess, made by putting its elements into the structure of NiFe2O4 from the Materials Project", "before_relaxation": {"space_group": "Imma", "cell": {"a": 5.936, "b": 5.939, "c": 8.341}, "sites": [["Mg", "4a", 0, 0, 0], ["Fe", "4c", 0.25, 0.25, 0.25], ["Fe", "4e", 0, 0.25, 0.6225], ["O", "8h", 0, 0.0135, 0.2477], ["O", "8i", 0.2404, 0.25, 0.0084]]}}, "values": {"volume_Å3_per_atom": 10.29, "density_g_per_cm3": 4.61, "formation_energy_eV_per_atom": -2.109, "band_gap_eV": 0.73, "least_direct_gap_eV": 1.22, "magnetic_order": "ferrimagnetic", "net_spin_moment_μB_per_formula_unit": 0.0, "largest_atomic_spin_moment_μB": 3.78}, "notes_on_the_results": {"notes": ["Relaxed MgFe₂O₄: space group Imma, 14 atoms in the primitive cell, 10.29 Å³ per atom, 4.61 g/cm³", "Neighbours: Mg has 6 O (4 at 2.05 and 2 at 2.07 Å) [MgO₆ octahedron, angles 86 to 94°]. Fe1 has 6 O (2 at 1.97 and 4 at 2.03 Å) [FeO₆ octahedron]. Fe2 has 4 O (2 at 1.88 and 2 at 1.89 Å) [FeO₄ tetrahedron]. O1 has 3 Fe (1 at 1.89 and 2 at 2.03 Å) and 1 Mg at 2.07 Å. O2 has 2 Fe at 1.88 and 1.97 Å and 2 Mg at 2.05 Å. The shortest Fe–Fe distance is 2.94 Å, Mg–Fe 2.94 Å and Mg–Mg 2.95 Å.", "Formation energy: −2.109 eV per atom, from hcp Mg (space group P6_3/mmc), ferromagnetic bcc Fe (space group Im-3m) and O₂ molecules.", "D3's coefficients for Fe aren't steady in this crystal. As its lengths go from 85% to 102%, their change moves D3's energy by 23 meV per atom, by the program s-dftd3. In our tests of HSE06+D3, crystals in which it moved by over 8 meV per atom typically came out 2% larger in volume than in r²SCAN+rVV10, and others 3% smaller. So this cell and its energy may be false.", "Magnetism: ferrimagnetic, with no net moment. Spins are parallel out to 2.94 Å, and opposed in all of the Fe1–Fe2 pairs at 3.41 Å and in all at 3.47 Å. The moments within atomic spheres, whose radii are about 0.4 of each atom's shortest bond and so grow with it, are Fe1 3.78, Fe2 −3.61, O1 0.05, O2 −0.05 μB.", "This is the lowest state found from 13 collinear starts. On the structure relaxed from parallel spins, rougher runs with fewer k-points give the states these energies in meV per Fe, by the share of pairs that are opposed: this order (none of Fe1–Fe1 at 2.97 Å, all of Fe1–Fe2 at 3.43 Å, all at 3.49 Å and none of Fe2–Fe2 at 3.56 Å), −300; none of Fe1–Fe1 at 2.97 Å, all of Fe1–Fe2 at 3.43 Å, half at 3.49 Å and half of Fe2–Fe2 at 3.56 Å, −226; none of Fe1–Fe1 at 2.97 Å, none of Fe1–Fe2 at 3.43 Å, all at 3.49 Å and all of Fe2–Fe2 at 3.56 Å, −199; all of Fe1–Fe1 at 2.97 Å, half of Fe1–Fe2 at 3.43 Å, half at 3.49 Å and none of Fe2–Fe2 at 3.56 Å, −175; parallel, 0. With each relaxed and with the full k-points, this state lies 324 meV per Fe below parallel spins. The list leaves out further states, from −172 up.", "Band gap (r²SCAN+D3): 0.73 eV, from the top of the valence bands at Γ in the spin of the positive moments to the bottom of the conduction bands at Γ in the other. The least direct gap within one spin is 1.22 eV, at Γ."], "on_the_method": {"caveats": ["D3's coefficients for Fe aren't steady in this crystal. As its lengths go from 85% to 102%, their change moves D3's energy by 23 meV per atom, by the program s-dftd3. In our tests of HSE06+D3, crystals in which it moved by over 8 meV per atom typically came out 2% larger in volume than in r²SCAN+rVV10, and others 3% smaller. So this cell and its energy may be false.", "D3's coefficients change steeply with this crystal's size, which may have given it a false cell, energy, modulus or magnetic order."]}}, "run_times": {"this_calculation": ["The learned potential PET-OMat, first guess at the structure, which DFT may not use (14 atoms): 10 s on 4 vCPUs (AMD EPYC).", "r²SCAN+D3 single point, 12 runs: from 4 s (14 atoms, 72 k-points, light settings) to 22 s (28 atoms, 36 k-points, spin-polarised, light settings) on 4 vCPUs, summing to 2.2 min.", "r²SCAN+D3 single point, 7 runs (spin-polarised): from 6 s to 29 s (both of those: 28 atoms, 64 k-points, light settings) on 16 vCPUs, summing to 91 s.", "r²SCAN+D3 relaxation, 2 runs (14 atoms, 5×5×5 k-mesh, spin-polarised): 10 s (5 steps) and 11 s (7 steps) on 16 vCPUs.", "r²SCAN+D3 single point with band energies, 2 runs (14 atoms, 300 k-points, spin-polarised): 8 s (bands at 4 k-points) and 14 s (bands at 154 k-points) on 16 vCPUs.", "s-dftd3, D3 dispersion energies at several volumes (14 atoms): 1 s on 4 vCPUs (AMD EPYC).", "Together these used 45 vCPU-minutes."]}}